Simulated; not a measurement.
{"formula": "Bi4SiSe7", "space_group": "P-3m1", "property": "phonon spectrum", "method": {"name": "harmonic phonons by finite displacements in r²SCAN+rVV10", "program": "Our DFT code for the forces and phonopy 4.13 for the interpolation, with our own scripts for the force constants and sums", "known_error": "In our tests of r²SCAN, 11 of 136 crystals with a measured structure had an imaginary mode, and in 7 crystals whose lowest mode was at 20i to 73i cm⁻¹, VASP's lay within 9 cm⁻¹ of it."}, "notes": ["The force constants are from frozen waves at 4 distinct wavevectors, on a superlattice that is at least 8 Å across.", "The LO–TO splitting is from Born charges and ε∞ found by perturbation theory in our DFT code with r²SCAN.", "The optical frequencies at Γ are without the shift of the longitudinal modes.", "The zone's boundary is listed only where a wave doubles the cell.", "The dispersion's lines are in the reciprocal axes of the conventional cell, and run from Γ up to the wave that doubles the primitive cell. A point with * is interpolated, which is least sure for the lowest branches, and can make a real mode imaginary. At ζ = 0 the longitudinal modes have their shift for that direction. On a superlattice under 10 Å across, a low mode with * can be off by half or more, as one was in our test of HfVGe.", "A negative frequency is an imaginary one.", "The vibrations are calculated without spin–orbit coupling, which can shift them with such heavy atoms.", "The remaining notes are on the crystal's structure and ground state.", "The ground state's two gaps alone don't show whether spin–orbit coupling has inverted the bands.", "Without spin–orbit coupling, the gap in r²SCAN+rVV10 of a compound of Pb, Bi or Po can be far wider than the real one, as it is in PbTe and Bi₂Te₃.", "With spin–orbit coupling a gap in r²SCAN+rVV10 is usually too narrow, unless the bands are inverted, so it needn't be nearer the real one than the gap without."], "caution": "Some of these results are doubtful; see the notes after them.", "values": {"has_imaginary_modes": true, "most_imaginary_frequency_cm-1": -101, "most_imaginary_at": "L", "highest_frequency_cm-1": 248, "optical_frequencies_at_gamma_cm-1": [-82, -82, 16, 16, 25, 31, 31, 40, 40, 50, 72, 73, 73, 88, 88, 115, 116, 116, 134, 134, 135, 135, 137, 137, 139, 139, 154, 157, 173, 184, 186, 188, 245], "highest_longitudinal_frequency_at_gamma_cm-1": 248, "frequencies_at_zone_boundary_cm-1": {"M": [-101, -88, 38, 45, 47, 47, 50, 52, 54, 57, 74, 77, 78, 89, 93, 97, 100, 102, 103, 111, 124, 126, 128, 130, 132, 133, 137, 140, 141, 145, 150, 153, 162, 162, 169, 216], "L": [-101, -88, 38, 45, 47, 47, 51, 52, 54, 57, 74, 77, 78, 89, 92, 97, 101, 102, 103, 111, 122, 128, 129, 130, 131, 133, 137, 139, 143, 144, 150, 153, 160, 164, 169, 216], "A": [-82, -82, 11, 11, 11, 11, 16, 17, 31, 31, 40, 40, 51, 71, 73, 73, 87, 87, 117, 117, 120, 133, 133, 135, 135, 138, 138, 138, 138, 154, 162, 182, 185, 187, 188, 248]}, "dispersion_cm-1": {"(ζ, 0, 0)": {"ζ = 0": [-82, 0, 0, 0, 14, 16, 25, 31, 31, 40, 40, 50, 55, 72, 73, 75, 88, 115, 116, 116, 130, 134, 134, 135, 137, 137, 138, 139, 154, 157, 173, 175, 184, 186, 188, 245], "ζ = 1/4*": [-75, 30, 37, 43, 45, 45, 45, 47, 52, 58, 68, 71, 79, 82, 91, 106, 108, 110, 117, 121, 123, 125, 127, 127, 130, 132, 143, 146, 152, 153, 165, 167, 172, 173, 188, 219], "ζ = 1/2": [-101, -88, 38, 45, 47, 47, 50, 52, 54, 57, 74, 77, 78, 89, 93, 97, 100, 102, 103, 111, 124, 126, 128, 130, 132, 133, 137, 140, 141, 145, 150, 153, 162, 162, 169, 216]}, "(ζ, ζ, 0)": {"ζ = 0": [-82, 0, 0, 0, 14, 16, 25, 31, 31, 40, 40, 50, 55, 72, 73, 75, 88, 115, 116, 116, 130, 134, 134, 135, 137, 137, 138, 139, 154, 157, 173, 175, 184, 186, 188, 245], "ζ = 1/3*": [-3, 37, 37, 44, 44, 53, 53, 57, 57, 62, 62, 80, 86, 86, 96, 104, 110, 110, 119, 119, 119, 125, 125, 126, 128, 128, 130, 134, 134, 134, 150, 150, 153, 155, 155, 155], "ζ = 1/2": [-101, -88, 38, 45, 47, 47, 50, 52, 54, 57, 74, 77, 78, 89, 93, 97, 100, 102, 103, 111, 124, 126, 128, 130, 132, 133, 137, 140, 141, 145, 150, 153, 162, 162, 169, 216]}, "(0, 0, ζ)": {"ζ = 0": [-82, -82, 0, 0, 0, 16, 16, 25, 31, 31, 40, 40, 50, 72, 73, 73, 88, 88, 116, 116, 120, 134, 134, 135, 135, 137, 137, 139, 139, 154, 162, 182, 186, 186, 188, 248], "ζ = 1/4*": [-82, -82, 6, 6, 9, 15, 15, 22, 31, 31, 40, 40, 51, 71, 73, 73, 87, 87, 116, 116, 120, 133, 133, 135, 135, 137, 137, 139, 139, 154, 162, 182, 185, 187, 188, 248], "ζ = 1/2": [-82, -82, 11, 11, 11, 11, 16, 17, 31, 31, 40, 40, 51, 71, 73, 73, 87, 87, 117, 117, 120, 133, 133, 135, 135, 138, 138, 138, 138, 154, 162, 182, 185, 187, 188, 248]}}, "density_of_states": {"bin_width_cm-1": 20, "percent_of_modes": [0, 4, 19, 8, 7, 12, 22, 12, 8, 1, 2, 0, 0], "percent_imaginary": 3.9}, "mean_frequency_cm-1": null, "zero_point_energy_meV_per_atom": null, "vibrational_entropy_J_per_K_mol_atoms": null, "isochoric_heat_capacity_J_per_K_mol_atoms": null}, "structure": {"cell": {"a": 4.093, "c": 22.798}, "sites": [["Bi", "2d", "1/3", "2/3", 0.152], ["Bi", "2d", "1/3", "2/3", 0.4143], ["Si", "1a", 0, 0, 0], ["Se", "1b", 0, 0, 0.5], ["Se", "2c", 0, 0, 0.2214], ["Se", "2d", "1/3", "2/3", 0.655], ["Se", "2d", "1/3", "2/3", 0.9355]], "relaxed_in": "r²SCAN+rVV10", "starting_structure": "a calculated one from the Alexandria database"}, "ground_state": {"method": "r²SCAN+rVV10", "program": "our DFT code", "energy_above_hull_meV_per_atom": 112, "magnetic_order": "none"}, "notes_on_the_results": {"notes": ["There are imaginary modes at 4 of the 4 wavevectors that were calculated. The lowest calculated mode is 101i cm⁻¹ at L. It has 71% of its kinetic energy on Si and 25% on Se, and moves the atoms mostly perpendicular to c. Si moves furthest. So the crystal would distort at 0 K, unless zero-point motion prevents it. Heat can make such a structure stable, which harmonic phonons can't show.", "The sums over the modes don't count as values, since they need every mode to be real. With every imaginary mode, which is 3.9% of all, taken as a real one of the same size, the sums over the zone give a mean frequency of 106 cm⁻¹, a zero-point energy of 19.7 meV per atom, and at 298 K an entropy of 44.8 and a heat capacity of 24.3 J/(K·mol of atoms)."]}, "run_times": {"this_property": ["Our DFT code, r²SCAN+rVV10 single point (12 atoms, 200 k-points): 26 s on 4 vCPUs (AMD EPYC).", "Our DFT code, r²SCAN+rVV10 single point, 46 runs: from 23 s (12 atoms, 200 k-points) to 82 s (24 atoms, 100 k-points) on 16 vCPUs (AMD EPYC), summing to 42 min.", "Our DFT code, r²SCAN DFPT permittivity and Born charges with their ground state (12 atoms, 144 k-points, 441-point k-mesh for the density and further k-points of its own for the field's response): 78 s on 16 vCPUs (AMD EPYC).", "phonopy, phonon spectrum and thermal properties from given force constants (12 atoms): 6 s on 4 vCPUs (Intel Xeon).", "phonopy, phonon density of states from given force constants (12 atoms): 3 s on 4 vCPUs (Intel Xeon).", "phonopy, phonon dispersion from given force constants (12 atoms): 2 s on 4 vCPUs (Intel Xeon).", "Together these used 12 vCPU-hours."]}}